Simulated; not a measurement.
{"formula": "NpSi3", "space_group": "Pm-3m", "property": "Mössbauer parameters", "of": {"nucleus": "237Np"}, "method": {"name": "r²SCAN", "program": "dft", "known_error": "In our tests its isomer shifts missed 6 measured ones by 6 mm/s on average, of a range of 92."}, "notes": ["The parameters are for atoms at rest. They are calculated with harder PAW data than usual. Velocities are for the γ ray of 59.54 keV. The coupling is eQVzz, for the ground level's tabulated quadrupole moment Q of +3886 mb (Stone, IAEA, INDC(NDS)-0833, 2021).", "The isomer shift is against NpAl₂, from the density at the nucleus by a straight line that is fitted to the measured shifts of 6 sites. So few sites, of which only one is in a metal, make the known error itself unsure. The one of Np(VI) was missed by 16 mm/s when it was left out of the fit. We haven't compared this nucleus's calculated couplings with measured ones.", "Spin–orbit coupling is left out, which can move the gradients at and beside Np. In our tests it moved some heavy elements' by next to nothing, and Bi's in Bi₂Se₃ by over half.", "The gradients are those of the magnetic state, whose order, uneven filling of the orbitals or slight distortion can give a site a gradient or an asymmetry that the structure's symmetry forbids.", "The remaining notes are on the crystal's structure and ground state.", "A partly filled 5f shell has several states in r²SCAN, and a calculation can end in one that is up to 0.1 eV per atom above the lowest, with another gap and another ranking of the magnetic orders. In our tests, r²SCAN's volumes for metals with moments on uranium, plutonium or americium ran from 6% too small to 15% too large.", "The ground state's moments on neptunium are the spins alone, without the orbital moments that spin–orbit coupling brings. The real moments on neptunium, and their order, may be quite different, and in many such metals they vanish.", "DFT can miss strong correlation in the 5f bands of neptunium, so the real states at the Fermi level may be quite different.", "r²SCAN can give a metal moments that are too large, or that the real one lacks, and can choose the wrong order."], "caution": "The crystal's structure or ground state is in some doubt; see the notes after the results.", "structure": {"cell": {"a": 4.015}, "sites": [["Np", "1a", 0, 0, 0], ["Si", "3c", 0, 0.5, 0.5]], "relaxed_in": "r²SCAN", "starting_structure": "a calculated one from the Materials Project"}, "values": {"sites": {"Np": {"isomer_shift_mm_per_s": -2, "quadrupole_coupling_mm_per_s": null}}}, "ground_state": {"method": "r²SCAN", "program": "dft", "energy_above_hull_meV_per_atom": 113, "magnetic_order": "antiferromagnetic", "kind_of_order_is_decided_in_this_method": false}, "notes_on_the_results": {"notes": ["At Np the calculation gives a quadrupole coupling eQVzz of +4.98 mm/s, from Vzz = +2.54 along ⟨100⟩ and η = 0, with Vzz in 10²¹ V/m².", "No quadrupole coupling is given as a value, since the f shell may be partly filled, and this calculation can't be relied on for which of its orbitals are filled.", "No hyperfine field is given, since at Np it usually comes mostly from the 5f electrons' orbital moment, which needs spin–orbit coupling.", "The structure's symmetry would allow no gradient at Np, but the magnetic order, or a distortion too slight to be shown, breaks that symmetry.", "The remaining notes are on the crystal's structure and ground state.", "In its magnetic order, a distortion strains the crystal by up to 2.0%, which is averaged out in the structure that is given.", "Its orders lie further apart than couplings of spins could put them, mostly by their fillings of the 5f orbitals, so the order is in doubt."]}, "run_times": {"this_property": ["r²SCAN single point with electric field gradients, 2 runs (8 atoms, spin-polarised, 800 eV cutoff): 60 s (1,408 k-points) and 2.2 min (3,146 k-points) on 16 vCPUs (AMD EPYC)."]}}